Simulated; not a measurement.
{"formula": "LaCo2P2", "space_group": "I4/mmm", "property": "surface energy and work function", "of": {"face": "(1 0 3)", "termination": "Co, with P at 0.53 Å beneath it as cut"}, "method": {"name": "r²SCAN on a slab", "program": "dft", "known_error": "In our r²SCAN tests on four faces of Fe and Ni, work functions were 0.25 to 1.0 eV too low, and Fe's mean surface energy matched measurement; other magnets' are untested."}, "notes": ["Those differ slightly, which adds to the error of any difference between the runs, and can by itself fail a check.", "The surface stress is rough: in our test on one face of a metal, it went from 0.8 to 1.9 N/m with the mesh and the thickness.", "The moments are sizes, for each element's outermost atoms, however deep those lie. Each is within a sphere whose radius is about 0.4 of its atom's shortest bond, so a change in that bond at the face changes the value by that alone.", "The slab is bare and stoichiometric. A learned potential (PET-OMat) chose its cut and starting positions, from which r²SCAN relaxed it. A reconstruction may have been missed, and no other thickness was tried.", "The remaining notes are on the crystal's structure and ground state.", "r²SCAN can give a metal moments that are too large, or that the real one lacks, and can choose the wrong order."], "caution": "Some of these results are doubtful; see the notes after them.", "values": {"surface_energy_J_per_m2": 1.13, "work_function_eV": 3.68, "tensile_surface_stress_averaged_over_directions_N_per_m": 0.9, "outer_atoms_move_out_from_slab_middle_A": {"Co": -0.29}, "moment_within_spheres_of_topmost_atoms_μB": {"Co": 1.16}, "their_moment_within_spheres_in_the_crystal_μB": {"Co": 0.7}}, "structure": {"cell": {"a": 3.806, "c": 11.009}, "sites": [["La", "2a", 0, 0, 0], ["Co", "4d", 0, 0.5, 0.25], ["P", "4e", 0, 0, 0.3503]], "relaxed_in": "r²SCAN", "starting_structure": "a calculated one from the Materials Project", "slab": {"atoms": 40, "thickness_A": 10.6, "surface_cell": {"a": 3.81, "b": 15.86, "gamma": 90.0}}}, "ground_state": {"method": "r²SCAN", "program": "dft", "energy_above_hull_meV_per_atom": 0, "magnetic_order": "antiferromagnetic", "kind_of_order_is_decided_in_this_method": false}, "notes_on_the_results": {"notes": ["The slab was started in the crystal's magnetic order, and no other was tried, but the spins of some Co atoms near a face turned over.", "The cut breaks 19.9 La–Co (3.35 Å), 13.3 La–P (3.16 Å), 6.6 Co–Co (2.69 Å), 6.6 Co–P (2.20 Å) and 3.3 La–La (3.81 Å) bonds per nm², for the two new faces together.", "The remaining notes are on the crystal's structure and ground state.", "Learned potentials relaxed some other structures of this formula and put them higher, and DFT didn't calculate them, so one may still be lower.", "The magnetic order is undecided, since the lowest states are too close to rank with confidence."]}, "run_times": {"this_property": ["The learned potential PET-OMat, first guess at the structure, which DFT may not use (10 atoms): 8 s on 4 vCPUs (Intel Xeon).", "The learned potential PET-OMat, screening and relaxations of candidate slabs, 3 runs (at most 96 atoms): from 44 s (1 face) to 2.9 min (12 faces) on 16 vCPUs, summing to 4.4 min.", "r²SCAN relaxation in a fixed cell, 2 runs (spin-polarised, cell with vacuum): 12 min (30 atoms, 40 k-points, 9 steps) and 18 min (40 atoms, 30 k-points, 8 steps) on 16 vCPUs (AMD EPYC).", "r²SCAN single point, 8 runs (spin-polarised): from 17 s (10 atoms, 1,350 k-points) to 67 s (40 atoms, 60 k-points, cell with vacuum) on 16 vCPUs (AMD EPYC), summing to 6.0 min.", "r²SCAN relaxation in a fixed cell, 2 runs (spin-polarised, cell with vacuum): 32 s (10 atoms, 100 k-points, 4 steps) and 62 s (20 atoms, 50 k-points, 5 steps) on 16 vCPUs (AMD EPYC).", "Together these used 11 vCPU-hours.", "These runs were for 4 cuts of its faces together."]}}